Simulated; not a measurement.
{"formula": "CsBaNbO4", "space_group": "P2_1/m", "property": "electric field gradients and quadrupole couplings", "method": {"name": "r²SCAN+rVV10", "program": "dft", "known_error": "In our tests on 74 crystals, 83 quadrupole couplings of various elements lay typically 10% from the measured ones, and within 25% four times in five, though small ones can be far off."}, "notes": ["The gradients are for atoms at rest. Vzz is the tensor's principal value of largest size. A coupling is the size of eQVzz/h, for the isotope's tabulated quadrupole moment Q (Stone, IAEA, INDC(NDS)-0833, 2021). A site's number counts its element's sites in the structure's order.", "The remaining notes are on the crystal's structure and ground state.", "In a wide-gap oxide of Ti, V, Nb, Ta, Mo or W, the gap in r²SCAN+rVV10 is typically 0 to 15% below the measured edge of absorption, by our tests."], "caution": "Some of these results are doubtful; see the notes after them.", "values": {"sites": {"Cs": {"Vzz_1e21_V_per_m2": -3.45, "asymmetry": 0.57, "isotope": "133Cs", "quadrupole_coupling_size_MHz": 0.286, "highest_NQR_line_MHz": 0.059}, "Ba": {"Vzz_1e21_V_per_m2": 6.66, "asymmetry": 0.44, "isotope": "137Ba", "quadrupole_coupling_size_MHz": 38.0, "highest_NQR_line_MHz": 19.6}, "Nb": {"Vzz_1e21_V_per_m2": -8.23, "asymmetry": 0.03, "Vzz_axis": "at 77° to its shortest bond (to O)", "isotope": "93Nb", "quadrupole_coupling_size_MHz": 63.7, "highest_NQR_line_MHz": 10.6}, "O1": {"Vzz_1e21_V_per_m2": -1.3, "asymmetry": 0.84, "isotope": "17O", "quadrupole_coupling_size_MHz": 0.804, "highest_NQR_line_MHz": 0.218}, "O2": {"Vzz_1e21_V_per_m2": -1.04, "asymmetry": 0.05, "isotope": "17O", "quadrupole_coupling_size_MHz": 0.642, "highest_NQR_line_MHz": 0.192}, "O3": {"Vzz_1e21_V_per_m2": -1.02, "asymmetry": 0.38, "isotope": "17O", "quadrupole_coupling_size_MHz": 0.629, "highest_NQR_line_MHz": 0.183}}}, "structure": {"cell": {"a": 6.715, "b": 6.341, "c": 7.913, "beta": 106.93}, "sites": [["Cs", "2e", 0.2042, 0.25, 0.4306], ["Ba", "2e", 0.2857, 0.25, 0.9359], ["Nb", "2e", 0.7528, 0.25, 0.8309], ["O", "2e", 0.9366, 0.25, 0.0541], ["O", "2e", 0.9172, 0.25, 0.6796], ["O", "4f", 0.4258, 0.5209, 0.1913]], "relaxed_in": "r²SCAN+rVV10", "starting_structure": "a calculated one from the Alexandria database"}, "ground_state": {"method": "r²SCAN+rVV10", "program": "dft", "energy_above_hull_meV_per_atom": 109, "magnetic_order": "none"}, "notes_on_the_results": {"notes": ["By Löwdin's projections, Nb's d orbitals hold 3.28 electrons, and dxy + dx²−y² − (dxz + dyz)/2 − dz² is −0.06, with z along the axis of Vzz. These counts move charge from anions to cations, so they compare only between sites with like neighbours, and to about 0.03 electron. A positive imbalance makes Vzz more positive, but uneven p orbitals, which aren't counted, often outweigh it.", "Where the asymmetry is near 1, Vzz's sign and axis say little."]}, "run_times": {"this_property": ["r²SCAN+rVV10 single point with electric field gradients (14 atoms, 120 k-points): 15 s on 16 vCPUs (Intel Xeon).", "r²SCAN+rVV10 single point (14 atoms, 120 k-points): 16 s on 16 vCPUs (Intel Xeon).", "Together these used 8.3 vCPU-minutes."]}}